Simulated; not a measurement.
{"material": "amorphous Hf₈₁Ti₁₉ oxide", "family": "amorphous high-κ oxides", "design": {"base": "Hf", "second": "Ti", "second_percent": 19, "third": null, "third_percent": 0, "fourth": null, "fourth_percent": 0, "nitrogen": 0}, "nominal_atomic_percent": {"Hf": 27.0, "O": 66.67, "Ti": 6.33}, "method": "One cell of this glass, which learned potentials quenched from the melt and DFT then relaxed. One cell's values scatter about the glass's. Springs kept the hot anions from pairing. So fast a quench leaves more disorder than a real glass has, and the composition may really crystallise or unmix. VASP then calculated the cells in r²SCAN+rVV10 at one k-point, without spin. A cell counts as relaxed if no force is over 0.15 eV/Å. A learned potential proposes how the ions follow a strain or a field, and directions in which it slides are pinned. That can leave one cell's modulus a fifth too high. The moduli are Voigt's averages, an upper bound. Neighbours are counted within 1.32 times the cation's usual distance to its three nearest anions, and their means are over the cations. The mean bond length averages each kind of bond's median. The formation energy is from the elements' crystals and molecules, whose runs had their own cutoff and k-meshes, with no correction. The electrons' responses are plain r²SCAN's. The spectrum is of independent electrons on a finer mesh, with the empty bands raised by HSE06's shift. Tauc's line is fitted where α is 30,000 to 200,000 per cm, and no gap is given where it ends well below the cells' lowest transitions. The index is at 633 nm, from ε∞ in a finite field, with that spectrum's dispersion.", "check_against_measurements": {"summary": "Against measurements on dense films and bulk glasses of oxides and oxynitrides, this method's mean error, and its root-mean-square error in a change, were: density 1% low and 5% (45 cases); Young's modulus 18% low and 21% (29 cases); index 1% high and 3% (34 cases); dielectric constant κ 3% low and 37% (76 cases); Tauc gap 13% low and 23% (31 cases, and 1 with no value). Over amorphous materials of all sorts, they were 1% high and 2% for 50 bond lengths, and 1% high and 13% for 53 coordination numbers. No formation energy or thermal conductivity was compared.", "properties": {"density": {"bar": "met", "least_change_taken_as_resolved": "12%"}, "Young's modulus": {"bar": "missed, with an error in a change of 21% (23% among films), against a bar of 11% and 64% for predicting no change", "least_change_taken_as_resolved": "26%"}, "refractive index": {"bar": "missed, with an error in a change of 4.1% among films, against a bar of 3.5% and 19% for predicting no change", "least_change_taken_as_resolved": "7%"}, "dielectric constant κ": {"bar": "missed, with an error in a change of 37% (45% among films), against a bar of 15% and 90% for predicting no change", "least_change_taken_as_resolved": "57%"}, "Tauc gap": {"bar": "missed, with an error in a change of 23%, against a bar of 9% and 39% for predicting no change", "least_change_taken_as_resolved": "26%"}, "mean bond length": {"bar": "missed, with an error in a change of 2.7% among films, against a bar of 2% and 22% for predicting no change", "least_change_taken_as_resolved": "4%"}, "mean coordination number": {"bar": "missed, with an error in a change of 13% (15% among films), against a bar of 10% and 69% for predicting no change", "least_change_taken_as_resolved": "17%"}}}, "atoms_in_the_cell": {"Hf": 27, "O": 66, "Ti": 6}, "density_g_per_cm3": 8.437, "youngs_modulus_gpa": 110.912, "mean_coordination": 6.152, "mean_bond_length_angstrom": 2.062, "formation_energy_ev_per_atom": -3.629, "static_dielectric_constant": 22.997, "refractive_index": 2.134, "tauc_gap_ev": 4.558, "bulk_modulus_gpa": 126.753, "shear_modulus_gpa": 40.952, "electronic_dielectric_constant": 4.402, "hse06_gap_between_levels_at_gamma_ev": 4.288, "failures": [], "structure_from_the_learned_potential": {"cubic_cell_side_angstrom": 10.74, "positions_angstrom": {"Hf": [[6.327, 8.736, 7.844], [5.742, 0.089, 5.228], [5.555, 3.011, 4.257], [2.965, 9.269, 3.63], [3.153, 5.639, 4.016], [2.306, 9.817, 10.596], [8.138, 6.772, 1.936], [9.284, 3.167, 2.503], [9.614, 8.778, 9.731], [0.674, 6.045, 9.49], [5.231, 4.641, 0.963], [7.38, 1.776, 7.543], [10.622, 8.641, 4.306], [3.91, 0.792, 8.312], [5.293, 9.068, 0.975], [5.856, 6.1, 6.355], [7.853, 10.624, 2.154], [2.031, 3.931, 1.425], [4.385, 1.48, 1.544], [7.723, 5.676, 9.817], [4.15, 7.056, 9.229], [9.87, 1.17, 10.425], [1.021, 0.887, 2.484], [2.396, 4.397, 7.412], [9.588, 6.996, 6.931], [5.294, 3.765, 8.681], [0.9, 9.751, 7.217]], "O": [[8.866, 7.179, 0.042], [2.125, 7.355, 3.161], [10.074, 7.439, 2.516], [3.87, 3.867, 4.503], [6.681, 4.507, 5.031], [6.564, 8.173, 5.911], [2.012, 5.654, 5.715], [10.679, 0.553, 6.073], [5.419, 10.462, 7.367], [2.537, 2.163, 2.297], [1.018, 9.468, 2.594], [3.772, 0.532, 10.297], [3.454, 8.124, 0.146], [9.488, 5.76, 8.825], [3.586, 5.22, 2.037], [3.455, 2.785, 8.165], [7.745, 0.195, 6.136], [8.668, 1.638, 1.279], [6.025, 0.233, 1.215], [2.167, 0.492, 4.126], [5.766, 1.981, 5.995], [7.212, 8.707, 1.597], [6.447, 6.288, 0.794], [2.391, 6.36, 8.48], [6.641, 4.02, 10.257], [6.348, 6.36, 8.585], [4.33, 5.207, 9.925], [4.436, 4.903, 7.179], [8.298, 8.381, 8.273], [8.754, 2.492, 6.123], [5.728, 1.801, 8.791], [0.958, 0.485, 0.46], [4.656, 7.641, 7.404], [10.575, 10.421, 8.905], [5.71, 3.109, 2.185], [8.724, 1.744, 8.981], [10.622, 1.902, 3.814], [0.184, 2.849, 1.249], [8.609, 4.81, 1.597], [4.768, 6.609, 4.727], [7.899, 6.092, 6.48], [2.553, 9.719, 8.615], [0.232, 7.838, 8.279], [9.909, 8.889, 6.181], [1.591, 8.982, 5.321], [3.783, 3.143, 0.443], [10.12, 4.909, 6.582], [9.363, 4.298, 4.253], [5.622, 8.672, 9.743], [2.351, 0.681, 6.835], [6.763, 9.857, 3.798], [1.144, 4.22, 8.98], [7.074, 3.827, 7.593], [4.383, 9.424, 4.983], [9.395, 10.228, 3.627], [4.668, 8.219, 2.704], [10.433, 6.73, 4.992], [7.285, 6.939, 3.694], [9.017, 10.168, 0.332], [4.909, 1.137, 3.64], [3.417, 10.276, 1.772], [7.922, 1.733, 3.67], [0.73, 8.307, 0.055], [1.355, 3.265, 5.978], [1.31, 4.627, 3.291], [1.094, 5.776, 0.74]], "Ti": [[1.399, 1.502, 5.503], [0.359, 4.941, 4.983], [0.936, 7.43, 1.71], [8.38, 4.304, 5.898], [5.987, 8.11, 4.086], [9.013, 0.919, 4.981]]}}, "structure_relaxed_by_dft": {"cubic_cell_side_angstrom": 10.664, "positions_angstrom": {"Hf": [[6.237, 8.596, 7.768], [5.746, 0.043, 5.134], [5.549, 2.952, 4.198], [2.993, 9.233, 3.592], [3.062, 5.462, 3.925], [2.308, 9.748, 10.552], [8.187, 6.775, 1.877], [9.3, 3.196, 2.505], [9.543, 8.826, 9.689], [0.483, 6.107, 9.603], [5.25, 4.743, 0.993], [7.225, 1.753, 7.515], [10.549, 8.642, 4.278], [3.873, 0.722, 8.218], [5.317, 8.941, 0.954], [5.75, 5.923, 6.367], [7.834, 10.583, 2.134], [2.09, 3.899, 0.814], [4.47, 1.486, 1.422], [7.631, 5.676, 9.657], [3.914, 7.101, 9.091], [9.822, 1.292, 10.389], [1.137, 0.991, 2.419], [2.283, 4.364, 7.473], [9.493, 6.953, 6.891], [5.089, 3.679, 8.806], [0.912, 9.667, 7.172]], "O": [[9.055, 7.037, 10.625], [2.151, 7.32, 3.176], [10.035, 7.493, 2.516], [3.814, 3.727, 4.45], [6.618, 4.44, 5.045], [6.547, 7.986, 5.868], [2.012, 5.571, 5.703], [10.629, 0.544, 5.99], [5.433, 10.376, 7.291], [2.608, 2.249, 1.948], [1.071, 9.477, 2.573], [3.691, 0.559, 10.194], [3.357, 8.019, 0.244], [9.433, 5.48, 8.795], [3.462, 5.055, 1.921], [3.302, 2.699, 8.138], [7.702, 0.174, 6.079], [8.587, 1.719, 1.298], [6.038, 0.194, 1.121], [2.282, 0.612, 4.047], [5.688, 1.922, 5.944], [7.29, 8.66, 1.465], [6.471, 6.369, 0.706], [2.156, 6.287, 8.438], [6.586, 4.064, 10.212], [6.21, 6.4, 8.487], [4.225, 5.337, 9.945], [4.262, 4.839, 7.266], [8.198, 8.266, 8.302], [8.693, 2.464, 6.186], [5.619, 1.739, 8.79], [0.949, 0.48, 0.441], [4.52, 7.583, 7.269], [10.549, 10.398, 8.828], [5.681, 3.151, 2.151], [8.597, 1.684, 8.939], [10.61, 1.93, 3.754], [0.201, 2.841, 1.138], [8.584, 4.81, 1.592], [4.713, 6.436, 4.675], [7.814, 5.989, 6.545], [2.59, 9.498, 8.563], [0.142, 7.774, 8.27], [9.848, 8.85, 6.172], [1.604, 8.989, 5.259], [4.073, 3.129, 0.132], [10.078, 4.903, 6.605], [9.251, 4.256, 4.286], [5.415, 8.666, 9.622], [2.329, 0.603, 6.793], [6.726, 9.68, 3.711], [1.374, 4.173, 9.492], [6.866, 3.801, 7.607], [4.382, 9.308, 4.972], [9.323, 10.194, 3.62], [4.651, 8.121, 2.672], [10.317, 6.729, 4.96], [7.223, 6.803, 3.58], [9.026, 10.188, 0.394], [4.956, 1.085, 3.522], [3.455, 10.223, 1.731], [7.848, 1.753, 3.686], [0.727, 8.243, 0.023], [1.304, 3.204, 6.065], [1.173, 4.62, 3.342], [1.056, 5.778, 0.875]], "Ti": [[1.42, 1.507, 5.459], [0.356, 4.967, 4.946], [1.0, 7.435, 1.732], [8.333, 4.259, 5.919], [5.923, 7.924, 4.079], [8.964, 0.949, 4.987]]}}, "run_times": ["melt and quench on the learned potential PET-MAD-S 1.6 (with VASP's single points, to correct its pressure), 6 runs (99 to 102 atoms): 4,726 to 9,764 s each on 4 vCPUs (AMD EPYC, Intel Xeon).", "r²SCAN+rVV10 relaxation in VASP, 6 runs (99 to 102 atoms): 423 to 1,120 s each on 16 vCPUs (AMD EPYC, Intel Xeon).", "r²SCAN response to a field in VASP, 4 runs (99 to 102 atoms): 1,260 to 2,287 s each on 16 vCPUs (AMD EPYC).", "r²SCAN+rVV10 force constants in VASP, 4 runs (99 to 102 atoms): 701 to 1,479 s each on 16 vCPUs (AMD EPYC, Intel Xeon).", "r²SCAN+rVV10 elastic constants in VASP, 6 runs (99 to 102 atoms): 1,144 to 3,118 s each on 16 vCPUs (AMD EPYC, Intel Xeon).", "HSE06 levels in VASP, 4 runs (99 to 102 atoms): 203 to 546 s each on 16 vCPUs (AMD EPYC, Intel Xeon).", "r²SCAN optical spectrum in VASP, 4 runs (99 to 102 atoms): 660 to 1,753 s each on 16 vCPUs (AMD EPYC, Intel Xeon)."]}